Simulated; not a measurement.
{"title": "Diffusion of Si through Re, by vacancies", "series": ["Guests in Re, on the host's site", "Si in elemental metals, on the host's site"], "method": "Plane-wave PAW DFT in our DFT code, in a neutral periodic cell of the ideal crystal, of fixed size, at 0 K, with no zero-point energy or spin–orbit coupling. The learned potential PET-OMat-S 1.0 proposed starting structures, and gives none of the values. r²SCAN relaxed them with quicker settings: a 2×2×2 k-mesh, a smearing of 0.2 eV, coarser grids, larger cores for a host's late metals, and plane waves that fade out around 390 eV. r²SCAN's energies are single points at those structures, on a 6×6×5 mesh (interpolated from a coarser one) with that cutoff at 450 eV and a search for lower electronic and magnetic states, and are extrapolated from a smearing of 0.1 eV to none. PBEsol, RPBE and optB86b-vdW gave single points on the coarse mesh, with spin only where r²SCAN has moments and with those structures stretched to each one's own lattice, and take r²SCAN's correction for the mesh.", "search": "The potential found 7 forms and tried 28 paths between them. r²SCAN then made 8 relaxations, screened the saddles that could matter by single points, and made 5 climbing-image elastic bands, from bent starts. No saddle's vibrations were calculated. The search allows one vacancy, within 5.0 Å of the guest, and at most one host atom on a wrong site, so it leaves out clusters of vacancies. This is diffusion through the perfect lattice, while in a real film grain boundaries are often much faster.", "definitions": "The migration barrier is the highest saddle of the lowest path found on which the guest can travel without end, over the defect's lowest form. The pair has to travel as a whole, so the vacancy must also get round the guest, or leave it and come back. A binding energy is positive where the two attract. The activation energies are the highest saddle over the lone guest on its site, with and without the cost of making the vacancy, and hold at low temperature while few guests are paired. But where a vacancy costs less than the binding energy, most guests on these sites are paired in equilibrium, so the one with equilibrium vacancies counts from the pair, and equals the migration barrier. Clusters aren't allowed for. A guest that prefers another sort of site has to pay that difference too. A removed host atom joins the host. A relaxation volume is by how much the defect would swell the crystal at a fixed shape (which the bulk modulus also assumes), and directions are on the conventional cell's three axes.", "known_errors": "Against measurements, the main method's activation energies were 7% off on average (0.23 eV, and at worst 32% too low, for Pt in Pt) for self-diffusion in 9 metals, and 6% off on average (0.22 eV, and at worst 17% too high, for Al in Zr) for 14 solutes in Ni, W, Ti and Zr. Differences between guests in one host were off by 0.28 eV, which is 74% of their mean size, and 10 of the 11 over 0.3 eV had the right sign. That misses our mark for the differences. The barrier wasn't checked apart from the other terms. In tests, a final mesh 1.6 times as dense moved 9 barriers by 0.01 eV on average (0.4% of their size, and 0.03 eV at most), and 21 vacancies' formation energies by 0.03 eV on average (1.4% of their size, and 0.13 eV at most). Cells of twice the size moved 14 barriers by 0.09 eV on average (3.0% of their size, and 0.39 eV at most), and 12 vacancies' formation energies by 0.07 eV on average (2.3% of their size, and 0.29 eV at most). VASP in our DFT code's place moved 7 barriers by 0.01 eV on average (0.3% of their size, and 0.02 eV at most), and 4 vacancies' formation energies by 0.01 eV on average (0.3% of their size, and 0.02 eV at most). The search can miss a lower path or form. Of 53 routes that a test searched again, twice as hard and with other potentials, 4 ended with a saddle or a resting form over 0.1 eV lower, and 2 with one that much higher, by up to 23% of the barrier. Binding energies are less sure in proportion. The denser mesh moved 7 of them by 0.03 eV on average (9% of their size, and 0.06 eV at most), and the larger cells moved 10 by 0.04 eV (10%, and 0.14 eV at most).", "host": {"name": "Re", "structure": "hexagonal close-packed", "space_group": "P6_3/mmc (194)", "r²SCAN lattice constants, Å": [2.759, 2.759, 4.46], "r²SCAN bulk modulus, GPa": 387, "supercell": "96 sites, at least 11.04 Å from their images"}, "values": {"migration barrier, eV": {"r²SCAN": 1.57, "PBEsol": 1.58, "RPBE": 1.46, "optB86b-vdW": 1.52}, "vacancy's formation energy, eV": {"r²SCAN": 3.25, "PBEsol": 3.49, "RPBE": 3.13, "optB86b-vdW": 3.33}, "activation energy with equilibrium vacancies, eV": {"r²SCAN": 4.52, "PBEsol": 4.75, "RPBE": 4.29, "optB86b-vdW": 4.53}, "binding energy of the lowest pair, eV": {"r²SCAN": 0.3, "PBEsol": 0.33, "RPBE": 0.3, "optB86b-vdW": 0.32}, "activation energy at a fixed concentration of vacancies, eV": {"r²SCAN": 1.27, "PBEsol": 1.25, "RPBE": 1.16, "optB86b-vdW": 1.2}, "r²SCAN binding energy of a pair 4.78 Å apart, partly with the quicker settings, eV": 0.02, "the path's highest hop that moves the guest": {"in which": "the guest moves 2.75 Å", "its top over the lowest pair, eV": {"r²SCAN": 1.0, "PBEsol": 0.96, "RPBE": 0.88, "optB86b-vdW": 0.87}}, "directions": "That barrier is for travel in all three dimensions.", "agreement": "r²SCAN, PBEsol, RPBE and optB86b-vdW put the migration barrier from 1.46 to 1.58 eV, a spread of 8% of r²SCAN's value."}, "rates": {"about": "Each is log₁₀ of a rate in s⁻¹, as ν exp(−E/kT) with that functional's energy. ν is 2.5 THz, the frequency in a sine-shaped well of the limiting hop's r²SCAN height, length and mass. That leaves out the entropy and the number of equivalent hops, which can add two or more decades, and an error of 0.1 eV is 0.75 decades at 400 °C.", "one pair's passages over the highest saddle": {"100 °C": {"r²SCAN": -8.8, "PBEsol": -8.9, "RPBE": -7.4, "optB86b-vdW": -8.1}, "400 °C": {"r²SCAN": 0.7, "PBEsol": 0.6, "RPBE": 1.4, "optB86b-vdW": 1.0}, "800 °C": {"r²SCAN": 5.0, "PBEsol": 5.0, "RPBE": 5.5, "optB86b-vdW": 5.3}}, "one guest atom's, with equilibrium vacancies": {"100 °C": {"r²SCAN": -48.7, "PBEsol": -51.7, "RPBE": -45.6, "optB86b-vdW": -48.8}, "400 °C": {"r²SCAN": -21.5, "PBEsol": -23.1, "RPBE": -19.8, "optB86b-vdW": -21.5}, "800 °C": {"r²SCAN": -8.8, "PBEsol": -9.9, "RPBE": -7.8, "optB86b-vdW": -8.9}}}, "the lowest form, in r²SCAN": {"form": "The guest is on a site of Re, 0.07 Å from its centre. Empty site: Re (2.8 Å from the guest).", "guest's nearest atoms' distances, Å": {"Re": [2.68, 2.7, 2.71, 2.73, 2.73, 2.73, 2.73, 2.74, 2.74, 2.75, 2.8]}, "guest's Bader charge, e": -0.06, "guest's Bader volume, Å³": 13.6, "guest's moment, μB": 0.0, "relaxation volume, Å³": -6.3, "atoms around the guest (x y z from it, Å)": "Re 1.42 -2.27 0.00; Re -1.33 -2.35 0.00; Re -2.71 0.01 0.00; Re 0.07 1.59 -2.22; Re 0.07 1.59 2.22; Re -1.32 -0.77 2.27; Re -1.32 -0.77 -2.27; Re 1.47 -0.74 -2.19; Re 1.47 -0.74 2.19; Re -1.32 2.42 0.00; Re 1.46 2.39 0.00"}, "the highest saddle, in r²SCAN": {"on a hop in which": "an atom of Re moves 2.62 Å", "that atom's nearest atoms' distances, Å": {"Re": [2.5, 2.55, 2.55, 2.95, 2.99, 3.04, 3.07], "Si": [2.55]}, "guest's nearest atoms' distances, Å": {"Re": [2.55, 2.6, 2.63, 2.64, 2.67, 2.7, 2.71, 2.73, 2.77, 2.77, 2.96]}, "guest's Bader charge, e": 0.01, "guest's Bader volume, Å³": 12.4, "guest's moment, μB": 0.0, "relaxation volume, Å³": -5.3, "atoms around the guest (x y z from it, Å)": "Re -0.75 2.16 1.14; Re 1.35 -2.22 0.09; Re -1.45 -2.19 0.10; Re 1.34 -0.61 -2.19; Re -1.43 -0.61 -2.17; Re 1.26 -0.55 2.32; Re 2.70 0.18 0.10; Re -1.37 -0.52 2.30; Re -0.10 1.78 -2.11; Re -2.76 0.27 0.10; Re 1.45 2.58 0.02"}, "path": {"about": "Energies here are r²SCAN's with the quicker settings, over form A, which is the lowest with the final ones. These hops can be repeated without end, and each round advances the guest by 2.23 Å along [0 0 1] on average.", "forms": {"A": {"energy, eV": 0.0, "form": "The guest is on a site of Re, 0.07 Å from its centre. Empty site: Re (2.8 Å from the guest)."}, "B": {"energy, eV": 0.04, "form": "The guest is on a site of Re, 0.01 Å from its centre. Empty site: Re (2.7 Å from the guest)."}}, "hops": [{"from": "A", "to": "B", "in which": "an atom of Re moves 2.62 Å", "top, eV": 1.64}, {"from": "B", "to": "B", "in which": "the guest moves 2.75 Å", "top, eV": 0.96}, {"from": "B", "to": "A", "in which": "an atom of Re moves 2.62 Å", "top, eV": 1.64}]}, "run_times": ["r²SCAN relaxation of the perfect supercell, in our DFT code (96 atoms): 49 s on 16 vCPUs (AMD EPYC).", "r²SCAN single points at the full cutoff, on the fine mesh with a search for lower electronic states, and on the coarse mesh, in our DFT code, 8 runs (95 to 96 atoms): 520 to 1,010 s each on 16 vCPUs (AMD EPYC).", "single points in PBEsol, RPBE, optB86b-vdW, in our DFT code, 4 runs (95 to 96 atoms): 114 to 681 s each on 8 vCPUs (AMD EPYC).", "relaxations of a reference crystal or molecule in each functional, in our DFT code, 4 runs (2 to 8 atoms): 6 to 14 s each on 8 vCPUs (AMD EPYC).", "a search for forms and paths with the learned potential PET-OMat-S 1.0, which only proposes structures (95 atoms): 117 s on 8 vCPUs (Intel Xeon).", "a stretch of the search for the lowest path, which is many r²SCAN relaxations and elastic bands, in our DFT code (95 atoms): 1,002 s on 16 vCPUs (AMD EPYC).", "a search for single sites' forms with the learned potential PET-OMat-S 1.0, which only proposes structures, 2 runs (95 to 96 atoms): 33 to 129 s each on 4 vCPUs (AMD EPYC).", "r²SCAN relaxations of one site, in our DFT code, 2 runs (95 to 96 atoms): 41 to 61 s each on 8 vCPUs (AMD EPYC)."]}